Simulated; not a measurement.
{"formula": "AlF3", "space_group": "Cmcm", "property": "lattice thermal conductivity", "of": {"temperature_K": 300}, "method": {"name": "the phonons' Boltzmann equation with three-phonon, four-phonon and isotope scattering, and wave-like tunnelling between branches, on forces from r²SCAN", "program": "The DFT code, phono3py 4.13 and FourPhonon 1.3, with our own scripts for the force constants", "known_error": "In our test of r²SCAN near 300 K on 44 crystals that are bonded in three dimensions, it lay typically 13% above single crystals' measured values and 50% above polycrystals', and one in ten was off by a factor of 2."}, "notes": ["The conductivity is a mean over directions, for the perfect lattice as it is at 0 K, whether or not that survives to this temperature.", "The force constants were fitted to the forces in 58 randomly displaced supercells, with Born charges found by perturbation theory with r²SCAN.", "The strongest bonds set the cubic forces' share, which says little of a loosely held atom.", "The carriers' medians are weighted by the heat that each mode carries, and that of the free path needn't be the product of the other two. These medians follow whichever modes still carry the heat, so more scattering can raise them.", "Branches are counted from the lowest at each wavevector.", "The phonons' mesh has 294 wavevectors, and a listed mode's share of the heat is that of all its equivalent wavevectors together. The modes nearest Γ also stand for the longer waves that the mesh misses, so their shares, and those of the lowest frequencies, depend on the mesh.", "Tunnelling between branches is in the conductivity, and is left out of the shares of the heat and of the medians.", "The grains' walls are taken to scatter every phonon. The values by axis within one grain have the bulk crystal's tunnelling.", "An element's sites are numbered in the order in which the structure lists them.", "Wavevectors q are in the reciprocal axes of the conventional cell.", "The remaining notes are on the crystal's structure and ground state.", "A real form can lie above another if it is made at high pressure or temperature. DFT can also misrank two forms, as r²SCAN puts rutile above anatase, and hcp Co above bcc.", "The gap of a halide in r²SCAN is typically 25 to 35% too narrow, by our tests."], "structure": {"cell": {"a": 6.927, "b": 11.936, "c": 7.083}, "sites": [["Al", "4a", 0, 0, 0], ["Al", "8d", 0.25, 0.25, 0], ["F", "4c", 0, 0.0274, 0.25], ["F", "8f", 0, 0.2861, 0.0355], ["F", "8g", 0.2223, 0.7269, 0.25], ["F", "16h", 0.1841, 0.1051, 0.5313]], "relaxed_in": "r²SCAN", "starting_structure": "a measured one from the Crystallography Open Database"}, "values": {"conductivity_W_per_m_K": 11, "conductivity_by_axis_W_per_m_K": {"a": 10, "b": 8.7, "c": 14}, "isotopically_pure_conductivity_W_per_m_K": 11, "conductivity_in_100_nm_grains_W_per_m_K": 8.8, "conductivity_by_axis_within_one_100_nm_grain_W_per_m_K": {"a": 8.1, "b": 7.1, "c": 11}, "frequency_below_which_heat_is_carried_in_100_nm_grains_cm-1": {"50%": 170, "90%": 448}, "percent_of_heat_by_the_lowest_three_branches_in_100_nm_grains": 32, "lattice_thermal_diffusivity_mm2_per_s": 4.4, "isochoric_heat_capacity_MJ_per_m3_K": 2.51, "heat_carriers": {"median_free_path_nm": 9.7, "median_speed_km_per_s": 3.3, "median_lifetime_ps": 3.7, "percent_of_heat_capacity_that_carries_half_the_heat": 6.4}, "frequency_below_which_heat_is_carried_cm-1": {"50%": 137, "90%": 431}, "percent_of_heat_by_frequency_cm-1": {"0 to 100": 38, "100 to 200": 26, "200 to 300": 11, "300 to 400": 12, "400 to 500": 7, "500 to 600": 3, "over 600": 2}, "percent_of_heat_by_branch": {"1": 20, "2": 15, "3": 8, "4": 4, "5": 3, "6": 2, "7 to 72": 48}, "modes_that_carry_the_most_heat": [{"branch": 1, "at": "q = (1/7, 0, 0)", "equivalent_wavevectors": 2, "frequency_cm-1": 28, "speed_km_per_s": 4.0, "lifetime_ps": 110, "percent_of_heat": 2.7}, {"branch": 1, "at": "q = (0, 0, 1/7)", "equivalent_wavevectors": 2, "frequency_cm-1": 27, "speed_km_per_s": 3.9, "lifetime_ps": 110, "percent_of_heat": 2.6}, {"branch": 2, "at": "q = (0, 0, 1/7)", "equivalent_wavevectors": 2, "frequency_cm-1": 28, "speed_km_per_s": 4.0, "lifetime_ps": 95, "percent_of_heat": 2.3}, {"branch": 1, "at": "q = (0, 1/3, 0)", "equivalent_wavevectors": 2, "frequency_cm-1": 38, "speed_km_per_s": 4.0, "lifetime_ps": 55, "percent_of_heat": 2.0}, {"branch": 1, "at": "q = (1/7, 1/3, 0)", "equivalent_wavevectors": 4, "frequency_cm-1": 47, "speed_km_per_s": 3.9, "lifetime_ps": 28, "percent_of_heat": 1.5}, {"branch": 2, "at": "q = (1/7, 1/3, 1/7)", "equivalent_wavevectors": 8, "frequency_cm-1": 66, "speed_km_per_s": 4.9, "lifetime_ps": 9.2, "percent_of_heat": 1.3}, {"branch": 3, "at": "q = (1/7, 0, 1/7)", "equivalent_wavevectors": 4, "frequency_cm-1": 61, "speed_km_per_s": 6.1, "lifetime_ps": 11, "percent_of_heat": 1.1}, {"branch": 3, "at": "q = (1/7, 0, 0)", "equivalent_wavevectors": 2, "frequency_cm-1": 54, "speed_km_per_s": 7.1, "lifetime_ps": 12, "percent_of_heat": 1.0}], "heat_capacity_weighted_anharmonic_linewidth_percent_of_frequency": 1.2, "cubic_forces_at_classical_thermal_displacements_percent_of_harmonic": 14, "four_phonon_percent_of_heat_carrying_phonons_scattering": 7, "tunnelling_percent_of_conductivity": 8}, "measured": ["Measured on AlF3 (phase not stated): thermal conductivity 0.31 W/(m K) (cross-plane, 0.194-0.544 um film on sapphire)."], "ground_state": {"method": "r²SCAN", "program": "dft", "energy_above_hull_meV_per_atom": 8, "magnetic_order": "none"}, "notes_on_the_results": {"notes": ["The conductivity would be 8% higher without four-phonon scattering, and 3% lower in the relaxation-time approximation.", "Our own correction for the longest sound waves, which phono3py's mesh samples poorly, gives 7% of the conductivity.", "Tunnelling isn't calculated again for the mean values without four-phonon scattering, with one isotope of each element and in grains, but is held at 0.91 W/(m K).", "By the fitted force constants, the lowest optical mode at Γ is 69 cm⁻¹, with 100% of its kinetic energy on F (53% on F4 and 24% on F3); and the lowest mode of the waves that double the cell, at q = (1/2, 1/2, 0), is 70 cm⁻¹, with 72% of its kinetic energy on F (32% on F4 and 14% on F2) and 28% on Al (14% on Al1 and 14% on Al2).", "A separate calculation of its harmonic spectrum, by frozen waves, found no imaginary mode at its own wavevectors.", "The remaining notes are on the crystal's structure and ground state.", "The crystal lies 8 meV per atom above another structure of this formula, a measured one (COD 1000467) in space group R-3c."]}, "run_times": {"this_property": ["Drawing of randomly displaced supercells: 2 s on 4 vCPUs (AMD EPYC).", "r²SCAN single point, 54 runs: from 7 s (120 atoms, 2 k-points) to 26 s (120 atoms, 2×2×2 k-mesh) on 16 vCPUs (AMD EPYC), summing to 11 min.", "r²SCAN single point, 8 runs (72 atoms, 4 k-points): 16 to 23 s each on 4 vCPUs (AMD EPYC), summing to 2.6 min.", "r²SCAN DFPT permittivity and Born charges with their ground state (24 atoms, 36 k-points, further k-points of its own for the field's response): 9 s on 16 vCPUs (AMD EPYC).", "phono3py and FourPhonon, phonon Boltzmann transport with three-phonon scattering and randomly sampled four-phonon processes, after a fit of force constants to given forces (24 atoms, 294 three-phonon q-points): 6.0 min on 16 vCPUs (AMD EPYC).", "Together these used 4.8 vCPU-hours."]}}